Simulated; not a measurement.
{"formula": "Na3SnSiO4(BO3)", "space_group": "P2_1/m", "property": "electric field gradients and quadrupole couplings", "method": {"name": "r²SCAN", "program": "dft", "known_error": "In our tests on 74 crystals, 83 quadrupole couplings of various elements lay typically 10% from the measured ones, and within 25% four times in five, though small ones can be far off."}, "notes": ["The gradients are for atoms at rest. Vzz is the tensor's principal value of largest size. A coupling is the size of eQVzz/h, for the isotope's tabulated quadrupole moment Q (Stone, IAEA, INDC(NDS)-0833, 2021). A site's number counts its element's sites in the structure's order.", "Spin–orbit coupling is left out, which can move the gradients at and beside Sn. In our tests it moved some heavy elements' by next to nothing, and Bi's in Bi₂Se₃ by over half.", "The remaining notes are on the crystal's structure and ground state.", "The gap in r²SCAN is typically 20 to 30% too narrow, by our tests."], "caution": "Some of these results are doubtful; see the notes after them.", "values": {"sites": {"Na1": {"Vzz_1e21_V_per_m2": 1.73, "asymmetry": 0.87, "isotope": "23Na", "quadrupole_coupling_size_MHz": 4.34, "highest_NQR_line_MHz": 2.43}, "Na2": {"Vzz_1e21_V_per_m2": -1.6, "asymmetry": 0.86, "isotope": "23Na", "quadrupole_coupling_size_MHz": 4.03, "highest_NQR_line_MHz": 2.25}, "Sn": {"Vzz_1e21_V_per_m2": -3.46, "asymmetry": 0.1}, "Si": {"Vzz_1e21_V_per_m2": 0.6, "asymmetry": 0.09}, "B": {"Vzz_1e21_V_per_m2": 2.57, "asymmetry": 0.42, "Vzz_axis": "along b", "isotope": "11B", "quadrupole_coupling_size_MHz": 2.52, "highest_NQR_line_MHz": 1.3}, "O1": {"Vzz_1e21_V_per_m2": 8.13, "asymmetry": 0.27, "isotope": "17O", "quadrupole_coupling_size_MHz": 5.03, "highest_NQR_line_MHz": 1.49}, "O2": {"Vzz_1e21_V_per_m2": 6.09, "asymmetry": 0.42, "isotope": "17O", "quadrupole_coupling_size_MHz": 3.77, "highest_NQR_line_MHz": 1.09}, "O3": {"Vzz_1e21_V_per_m2": 7.86, "asymmetry": 0.62, "isotope": "17O", "quadrupole_coupling_size_MHz": 4.87, "highest_NQR_line_MHz": 1.37}, "O4": {"Vzz_1e21_V_per_m2": -5.68, "asymmetry": 0.57, "isotope": "17O", "quadrupole_coupling_size_MHz": 3.51, "highest_NQR_line_MHz": 0.998}, "O5": {"Vzz_1e21_V_per_m2": 4.55, "asymmetry": 0.29, "isotope": "17O", "quadrupole_coupling_size_MHz": 2.82, "highest_NQR_line_MHz": 0.831}, "O6": {"Vzz_1e21_V_per_m2": 7.23, "asymmetry": 0.38, "isotope": "17O", "quadrupole_coupling_size_MHz": 4.47, "highest_NQR_line_MHz": 1.31}}}, "structure": {"cell": {"a": 5.281, "b": 6.677, "c": 8.987, "beta": 91.56}, "sites": [["Na", "2e", 0.2337, 0.25, 0.0803], ["Na", "4f", 0.2538, 0.5065, 0.7509], ["Sn", "2e", 0.7831, 0.25, 0.6603], ["Si", "2e", 0.2837, 0.25, 0.4243], ["B", "2e", 0.7214, 0.25, 0.9394], ["O", "2e", 0.1394, 0.25, 0.5811], ["O", "2e", 0.5239, 0.25, 0.8298], ["O", "2e", 0.591, 0.25, 0.4613], ["O", "2e", 0.6814, 0.25, 0.0851], ["O", "2e", 0.9599, 0.25, 0.8746], ["O", "4f", 0.2087, 0.0579, 0.3211]], "relaxed_in": "r²SCAN", "starting_structure": "a calculated one from the Materials Project"}, "ground_state": {"method": "r²SCAN", "program": "dft", "energy_above_hull_meV_per_atom": 0, "magnetic_order": "none"}, "notes_on_the_results": {"notes": ["By Löwdin's projections, B's p orbital along the axis of Vzz holds 0.59 electrons, and the two across it 0.64 each on average. These counts move charge from anions to cations, so they compare only between sites with like neighbours, and to about 0.03 electron. In our tests an imbalance of under 0.2 electron followed the gradient poorly.", "Where the asymmetry is near 1, Vzz's sign and axis say little."]}, "run_times": {"this_property": ["r²SCAN single point with electric field gradients (26 atoms, 120 k-points): 12 s on 16 vCPUs (Intel Xeon).", "r²SCAN single point (26 atoms, 120 k-points): 28 s on 16 vCPUs (Intel Xeon).", "Together these used 11 vCPU-minutes."]}}